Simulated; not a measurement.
{"formula": "Ni6SnGe", "space_group": "P-6m2", "property": "band gap", "method": {"name": "HSE06, without phonons or spin–orbit coupling", "program": "dft", "known_error": "In our tests HSE06 closed several narrow gaps, of up to 0.3 eV, and an optical one of 0.75 eV. A zero can also be false where the real crystal has a lower symmetry."}, "structure": {"cell": {"a": 5.144, "c": 4.125}, "sites": [["Ni", "3j", 0.5002, 0.4998, 0], ["Ni", "3k", 0.8262, 0.1738, 0.5], ["Sn", "1a", 0, 0, 0], ["Ge", "1d", "1/3", "2/3", 0.5]], "relaxed_in": "r²SCAN", "starting_structure": "a calculated one from the Alexandria database"}, "values": {"band_gap_eV": 0.0, "band_gap_with_spin_orbit_eV": null}, "ground_state": {"method": "r²SCAN", "program": "dft", "energy_above_hull_meV_per_atom": 50, "band_gap_eV": 0.0, "band_gap_with_spin_orbit_eV": 0.0, "magnetic_order": "none"}, "notes_on_the_results": {"notes": ["HSE06 with spin–orbit coupling wasn't run, since so plain a metal would have no gap with it either.", "The remaining notes are on the crystal's structure and ground state.", "Another structure of this formula, one built by analogy with a form of Ni₆GeSi, in space group P4/mmm, lies 40 meV per atom below the crystal."]}, "run_times": {"this_property": ["HSE06 single point with band energies (8 atoms, 189 k-points, bands at 6 k-points): 72 s on 16 vCPUs (Intel Xeon)."]}}